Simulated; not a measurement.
{"material": "amorphous SiO₂/largely crystalline HfO₂ with an oxide layer of 50% Bi and 50% La", "family": "dipole layers between amorphous silica and largely crystalline hafnia", "design": {"dopant": "La", "codopant": "Bi", "share": 50}, "added_cations_1e14_per_cm2": {"Bi": 3.63, "La": 3.63}, "method": "Learned potentials made this structure. NEP89 quenched the two films, and PET-MAD relaxed them, and then, with every mass set to 25 u, melted the middle of the stack at 5000 K, held it at 3200 K for 4.5 ps, cooled it to 1400 K in 9 ps and then to 100 K, and relaxed it. r²SCAN at 500 eV (PAW, Γ point, dipole correction) then relaxed it for up to 12 steps, towards 0.12 eV/Å. Atoms tagged 0 stayed where the potentials put them, and those tagged 2 moved as one body. The undoped stacks' and crystalline oxides' values were calculated beforehand in the DFT code, with the same PAW files. A threshold shift is the vacuum step of a blank, which is the same stack with a layer of HfO₂, less this stack's.", "check_against_measurements": "This method missed its check: for six elements, differences between mean shifts were 0.32 V off, where 0.25 was allowed and predicting no change gives 0.44. That supports a large change's direction, and not its size. The other quantities are unchecked. No measured shift was compared for Bi.", "limits": "There is no silicon channel, gate metal or fixed charge, and the layer was put at the interface by hand. The potentials have no explicit long-range electrostatics. PET-MAD's energies favour large dipoles more than r²SCAN's do, so it probably exaggerates differences between layers. The slab's free faces can set its gap. The melt's height is fixed by an assumed volume for each oxide, which the added thickness mostly repeats.", "note": "This is one small glass. Its step scatters from glass to glass by 0.6 to 1.2 V, depending on the layer, so only the mean of many is a prediction. A state's shares are as the DFT code divides it among the atoms, and another division would give other shares.", "zero_of_the_shifts": "The blank only adds HfO₂ to HfO₂, which should shift nothing, yet its vacuum step lies 0.26 ± 0.05 V from that of the stack with no layer, for an unknown cause. So the zero of these shifts is unsure by about that much, and those from the blank were mostly more negative than the measured ones.", "threshold_shift_of_all_cells_V": {"mean": -0.727, "standard_error": 0.077, "cells": 128, "mean_from_the_stack_with_no_layer": -0.463}, "r2SCAN": {"vacuum_step_hafnia_less_silica_eV": -0.647, "slab_gap_eV": 3.6, "highest_filled_state_shares": {"O": 0.76, "Si": 0.0, "Hf": 0.03, "La": 0.02, "Bi": 0.19}, "lowest_empty_state_shares": {"O": 0.45, "Si": 0.01, "Hf": 0.1, "La": 0.09, "Bi": 0.34}, "threshold_shift_V": -0.321, "largest_force_left_eV_per_angstrom": 0.088, "dopants": {"Bi": {"effective_coordination_number": 4.07, "oxygen_bond_angstrom": 2.242, "share_of_its_oxygens_on_Si": 0.23, "share_of_its_oxygens_on_Hf": 0.54}, "La": {"effective_coordination_number": 5.14, "oxygen_bond_angstrom": 2.422, "share_of_its_oxygens_on_Si": 0.32, "share_of_its_oxygens_on_Hf": 0.59}}, "Si_O_Si_bridges": 44, "oxygens_on_one_Si": 8, "O_O_bonds": 0}, "structure_from_the_learned_potentials": {"cell_angstrom": [10.5, 10.5, 30.0], "elements": "O O O Si O O Si O O Si Si Si O O Si Si O Si O Si O Si Si Si O O Si O Si O O O Si Si O O Si O O Si O O Si O O O O O O O O O O Si O Si Si O O Si O O O O O O O O Si O O O O Hf Hf O O O O O O O O Hf Hf O O Hf O O O Hf O O O O Hf Hf O O O O Hf O Hf O O O Hf O Hf Hf O O O O O Hf Hf Hf O O O Hf Hf O O Hf O Hf O O O Hf O Hf O O O O Hf O Hf O O La Bi La O La Bi O O O O Bi O O O O O La Bi O", "tags": "01101111001111000100001000001101110101111011110100001100111001111000101021211221222121121211111111222211122221221211122112212211122222112112221111111111111111111111", "positions_angstrom": [[9.99, 1.163, 5.515], [5.981, 3.603, 14.319], [4.482, 6.678, 10.868], [6.334, 0.602, 7.305], [10.425, 8.45, 9.473], [0.392, 5.814, 14.164], [9.883, 4.566, 10.566], [0.318, 9.319, 11.999], [8.33, 4.993, 8.008], [7.31, 4.896, 9.272], [10.163, 1.896, 9.433], [5.592, 7.493, 9.962], [8.651, 9.862, 10.637], [0.068, 3.097, 10.454], [10.016, 8.405, 7.896], [2.273, 7.023, 7.125], [2.165, 5.665, 6.227], [6.206, 9.815, 12.12], [5.89, 4.426, 8.591], [10.462, 2.546, 6.304], [2.137, 4.033, 8.297], [7.879, 7.685, 6.082], [3.525, 5.718, 11.748], [8.198, 4.75, 6.391], [9.816, 9.944, 7.395], [5.176, 10.099, 6.753], [4.969, 8.501, 6.975], [7.59, 0.715, 6.287], [4.439, 3.42, 13.808], [6.806, 6.42, 9.72], [8.616, 7.689, 7.519], [2.527, 6.573, 12.683], [9.412, 5.64, 13.427], [10.243, 9.66, 10.529], [2.608, 6.528, 8.65], [8.256, 4.327, 10.423], [9.007, 10.452, 6.07], [8.615, 10.064, 16.46], [2.603, 4.87, 10.728], [7.65, 0.487, 10.055], [4.711, 9.995, 12.74], [3.49, 7.952, 6.531], [1.743, 6.775, 14.085], [6.118, 8.633, 10.994], [8.55, 1.762, 9.637], [4.182, 2.036, 12.994], [8.546, 9.016, 5.318], [8.6, 4.397, 14.027], [6.987, 0.029, 8.67], [0.841, 7.789, 7.174], [8.214, 6.169, 5.548], [1.482, 3.083, 5.944], [10.335, 10.267, 14.476], [3.76, 0.548, 13.54], [6.249, 7.796, 6.237], [5.566, 3.624, 7.192], [1.889, 5.237, 9.332], [2.525, 6.27, 15.38], [0.392, 0.545, 9.962], [2.477, 4.132, 6.712], [10.492, 2.224, 7.887], [3.437, 3.444, 15.075], [1.494, 8.366, 14.133], [2.181, 0.273, 13.168], [4.331, 4.729, 12.77], [5.664, 2.043, 7.505], [4.088, 3.887, 6.564], [4.992, 8.235, 8.564], [0.984, 9.731, 13.428], [6.736, 4.058, 6.144], [0.279, 5.457, 9.533], [9.41, 3.754, 5.961], [3.555, 0.417, 22.668], [10.438, 0.475, 16.589], [2.142, 5.674, 23.153], [8.342, 4.733, 18.761], [2.386, 9.155, 20.979], [8.763, 2.175, 24.632], [8.765, 9.171, 24.634], [2.433, 5.55, 20.959], [1.027, 0.424, 22.868], [6.278, 3.926, 22.868], [0.705, 9.175, 24.68], [3.73, 3.73, 20.535], [10.059, 0.424, 24.26], [10.179, 5.776, 20.882], [1.433, 1.938, 17.016], [2.143, 9.174, 23.153], [6.573, 0.687, 11.246], [8.764, 5.676, 24.635], [8.108, 2.224, 20.866], [8.871, 4.175, 20.614], [5.862, 3.396, 17.775], [10.126, 9.281, 20.401], [5.038, 5.126, 20.229], [7.638, 5.828, 21.053], [1.094, 5.457, 19.443], [8.683, 0.273, 20.414], [8.806, 7.418, 22.675], [3.513, 9.172, 24.626], [8.807, 0.419, 22.677], [0.705, 2.175, 24.681], [8.936, 7.471, 20.521], [7.91, 7.672, 18.574], [8.569, 8.78, 14.713], [6.279, 0.426, 22.867], [3.554, 3.921, 22.67], [1.026, 3.924, 22.865], [4.807, 7.424, 24.254], [6.702, 1.546, 16.093], [7.395, 9.175, 23.16], [2.141, 2.175, 23.152], [7.7, 9.111, 21.063], [5.953, 2.174, 24.681], [0.392, 5.196, 17.445], [10.137, 0.926, 18.791], [0.117, 3.592, 19.74], [4.806, 0.423, 24.253], [10.059, 3.923, 24.259], [7.019, 9.246, 17.524], [1.023, 9.488, 17.251], [1.028, 7.423, 22.867], [6.28, 7.426, 22.869], [9.255, 6.413, 17.348], [4.807, 3.924, 24.254], [5.953, 5.674, 24.682], [2.631, 7.47, 18.68], [3.792, 0.333, 20.594], [5.075, 9.458, 20.32], [7.393, 2.175, 23.159], [3.512, 2.172, 24.623], [3.514, 5.675, 24.624], [0.706, 5.673, 24.679], [10.059, 7.423, 24.259], [2.544, 3.827, 18.846], [1.267, 9.022, 19.188], [3.556, 7.42, 22.668], [2.22, 2.127, 21.012], [2.521, 0.345, 18.99], [8.804, 3.922, 22.677], [7.394, 5.675, 23.161], [5.953, 9.176, 24.681], [1.33, 2.092, 19.102], [6.954, 8.241, 15.703], [7.324, 9.618, 13.267], [4.307, 7.403, 20.502], [6.221, 5.393, 18.346], [6.383, 6.018, 14.814], [7.446, 0.302, 18.81], [1.278, 3.973, 15.782], [3.487, 8.008, 16.663], [4.693, 2.048, 20.047], [4.967, 6.538, 16.682], [8.485, 6.968, 13.576], [10.488, 7.253, 18.97], [7.796, 2.368, 17.764], [9.979, 5.348, 11.945], [7.715, 5.486, 16.431], [5.088, 9.63, 17.44], [9.442, 2.31, 15.875], [3.9, 0.414, 15.122], [4.416, 1.471, 16.996], [7.817, 2.293, 14.371], [9.677, 7.583, 15.903]]}, "structure_after_r2SCAN": {"cell_angstrom": [10.5, 10.5, 30.0], "elements": "O O O Si O O Si O O Si Si Si O O Si Si O Si O Si O Si Si Si O O Si O Si O O O Si Si O O Si O O Si O O Si O O O O O O O O O O Si O Si Si O O Si O O O O O O O O Si O O O O Hf Hf O O O O O O O O Hf Hf O O Hf O O O Hf O O O O Hf Hf O O O O Hf O Hf O O O Hf O Hf Hf O O O O O Hf Hf Hf O O O Hf Hf O O Hf O Hf O O O Hf O Hf O O O O Hf O Hf O O La Bi La O La Bi O O O O Bi O O O O O La Bi O", "tags": "01101111001111000100001000001101110101111011110100001100111001111000101021211221222121121211111111222211122221221211122112212211122222112112221111111111111111111111", "positions_angstrom": [[9.99, 1.163, 5.515], [6.111, 3.797, 14.112], [4.503, 6.657, 10.802], [6.334, 0.602, 7.305], [10.428, 8.462, 9.466], [0.477, 5.976, 14.061], [9.882, 4.609, 10.526], [0.348, 9.362, 11.968], [8.33, 4.993, 8.008], [7.31, 4.896, 9.272], [10.17, 1.926, 9.437], [5.613, 7.506, 9.95], [8.664, 9.896, 10.608], [0.061, 3.13, 10.46], [10.016, 8.405, 7.896], [2.273, 7.023, 7.125], [2.165, 5.665, 6.227], [6.235, 9.874, 12.078], [5.89, 4.426, 8.591], [10.462, 2.546, 6.304], [2.137, 4.033, 8.297], [7.879, 7.685, 6.082], [3.495, 5.782, 11.702], [8.198, 4.75, 6.391], [9.816, 9.944, 7.395], [5.176, 10.099, 6.753], [4.969, 8.501, 6.975], [7.59, 0.715, 6.287], [4.55, 3.519, 13.762], [6.83, 6.435, 9.701], [8.616, 7.689, 7.519], [2.556, 6.764, 12.563], [9.502, 5.815, 13.331], [10.255, 9.686, 10.51], [2.608, 6.528, 8.65], [8.254, 4.347, 10.433], [9.007, 10.452, 6.07], [8.73, 10.307, 16.329], [2.539, 4.91, 10.733], [7.664, 0.519, 10.033], [4.766, 10.05, 12.744], [3.49, 7.952, 6.531], [1.82, 6.944, 13.996], [6.115, 8.651, 10.989], [8.552, 1.798, 9.609], [4.294, 2.124, 12.962], [8.546, 9.016, 5.318], [8.643, 4.602, 13.917], [6.987, 0.029, 8.67], [0.841, 7.789, 7.174], [8.214, 6.169, 5.548], [1.482, 3.083, 5.944], [10.448, 10.473, 14.357], [3.811, 0.646, 13.48], [6.249, 7.796, 6.237], [5.566, 3.624, 7.192], [1.864, 5.245, 9.314], [2.631, 6.403, 15.252], [0.398, 0.573, 9.945], [2.477, 4.132, 6.712], [10.492, 2.224, 7.887], [3.648, 3.494, 15.103], [1.607, 8.538, 14.081], [2.264, 0.393, 12.979], [4.242, 4.801, 12.754], [5.664, 2.043, 7.505], [4.088, 3.887, 6.564], [4.992, 8.235, 8.564], [1.075, 9.872, 13.338], [6.736, 4.058, 6.144], [0.248, 5.452, 9.426], [9.41, 3.754, 5.961], [3.666, 0.702, 22.533], [10.542, 0.736, 16.481], [2.254, 5.959, 23.018], [8.424, 5.034, 18.629], [2.497, 9.437, 20.844], [8.875, 2.46, 24.498], [8.877, 9.456, 24.499], [2.532, 5.827, 20.817], [1.139, 0.71, 22.733], [6.39, 4.211, 22.733], [0.817, 9.46, 24.545], [3.821, 4.013, 20.392], [10.171, 0.709, 24.125], [10.251, 6.032, 20.771], [1.546, 2.189, 16.912], [2.255, 9.459, 23.018], [6.567, 0.738, 11.191], [8.876, 5.961, 24.5], [8.172, 2.498, 20.742], [8.923, 4.449, 20.476], [5.939, 3.653, 17.609], [10.225, 9.571, 20.226], [5.12, 5.391, 20.037], [7.723, 6.124, 20.925], [1.151, 5.685, 19.348], [8.765, 0.554, 20.268], [8.918, 7.704, 22.54], [3.625, 9.457, 24.491], [8.919, 0.705, 22.542], [0.816, 2.46, 24.546], [9.041, 7.757, 20.394], [8.042, 7.97, 18.444], [8.701, 8.987, 14.622], [6.391, 0.712, 22.732], [3.665, 4.206, 22.535], [1.137, 4.209, 22.73], [4.918, 7.709, 24.12], [6.785, 1.77, 15.938], [7.506, 9.46, 23.026], [2.253, 2.46, 23.017], [7.808, 9.395, 20.921], [6.064, 2.46, 24.546], [0.471, 5.438, 17.344], [10.206, 1.218, 18.633], [0.179, 3.837, 19.646], [4.918, 0.708, 24.118], [10.171, 4.209, 24.124], [7.132, 9.505, 17.39], [1.133, 9.751, 17.121], [1.14, 7.708, 22.732], [6.392, 7.711, 22.734], [9.355, 6.666, 17.243], [4.918, 4.209, 24.119], [6.065, 5.959, 24.547], [2.81, 7.798, 18.51], [3.889, 0.604, 20.466], [5.176, 9.741, 20.17], [7.505, 2.46, 23.024], [3.623, 2.457, 24.488], [3.625, 5.96, 24.49], [0.818, 5.958, 24.544], [10.17, 7.708, 24.124], [2.604, 4.089, 18.708], [1.395, 9.277, 19.045], [3.667, 7.705, 22.533], [2.313, 2.401, 20.881], [2.62, 0.619, 18.855], [8.916, 4.208, 22.542], [7.506, 5.96, 23.026], [6.065, 9.462, 24.546], [1.41, 2.357, 18.988], [7.102, 8.454, 15.622], [7.395, 9.717, 13.176], [4.41, 7.672, 20.368], [6.302, 5.665, 18.13], [6.51, 6.218, 14.625], [7.521, 0.597, 18.656], [1.467, 4.234, 15.733], [3.641, 8.286, 16.498], [4.75, 2.323, 19.864], [5.068, 6.75, 16.431], [8.618, 7.168, 13.455], [10.622, 7.504, 18.859], [7.862, 2.63, 17.6], [10.042, 5.47, 11.847], [7.813, 5.751, 16.304], [5.182, 9.811, 17.295], [9.552, 2.531, 15.708], [3.85, 0.51, 15.065], [4.437, 1.703, 16.894], [7.939, 2.484, 14.224], [9.829, 7.793, 15.777]]}, "run_times": ["melt and quench of 2 cells with the learned potential PET-MAD, 64 runs (164 atoms): 2,328 to 7,603 s each on 4 vCPUs (AMD EPYC, Intel Xeon).", "r²SCAN relaxation, 128 runs (164 atoms): 131 to 1,027 s each on 16 vCPUs (AMD EPYC, Intel Xeon).", "HSE06 single point, 4 runs (164 atoms): 417 to 1,067 s each on 16 vCPUs (AMD EPYC, Intel Xeon)."]}